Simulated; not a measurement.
{"formula": "Fe2MnGa", "space_group": "Fm-3m", "property": "relaxed structure and ground state", "method": {"name": "PBEsol", "program": "dft", "in_general": "The crystal is relaxed with density functional theory in a plane-wave PAW code, using PBEsol, a GGA functional, with spin. DFT starts from a learned potential's guess (PET-MAD or PET-OMat) where that lies near the starting structure, and from the starting structure too where the guess goes far. A few collinear magnetic orders are tried wherever a moment survives, and the relaxation keeps the starting symmetry unless such an order lowers it. All this is at 0 K, for perfectly ordered crystals, without zero-point energy, spin–orbit coupling, a Hubbard U or long-range dispersion forces."}, "structure": {"cell": {"a": 5.607}, "sites": [["Fe", "8c", 0.25, 0.25, 0.25], ["Mn", "4a", 0, 0, 0], ["Ga", "4b", 0.5, 0.5, 0.5]], "relaxed_in": "PBEsol", "starting_structure": "a calculated one from the Materials Project", "before_relaxation": {"space_group": "Fm-3m", "cell": {"a": 5.693}, "sites": [["Fe", "8c", 0.25, 0.25, 0.25], ["Mn", "4a", 0, 0, 0], ["Ga", "4b", 0.5, 0.5, 0.5]]}}, "values": {"volume_Å3_per_atom": 11.02, "density_g_per_cm3": 8.91, "formation_energy_eV_per_atom": -0.092, "band_gap_eV": 0.0, "magnetic_order": "antiferromagnetic", "net_spin_moment_μB_per_formula_unit": 0.0, "largest_atomic_spin_moment_μB": 2.19}, "notes_on_the_results": {"notes": ["Relaxed Fe₂MnGa: space group Fm-3m, 4 atoms in the primitive cell, 11.02 Å³ per atom, 8.91 g/cm³", "Neighbours: Fe has 4 Ga at 2.43 Å, 4 Mn at 2.43 Å and 6 Fe at 2.80 Å. Mn has 8 Fe at 2.43 Å and 6 Ga at 2.80 Å. Ga has 8 Fe at 2.43 Å and 6 Mn at 2.80 Å. The shortest Mn–Mn distance is 3.96 Å and Ga–Ga 3.96 Å.", "Formation energy: −0.092 eV per atom, from hcp Fe (space group P6_3/mmc, antiferromagnetic in PBEsol, unlike the real metal; PBEsol puts this form 37 meV per atom lower than bcc Fe), α-Mn (space group I-43m, taken as ferrimagnetic, unlike the real metal) and α-Ga (space group Cmce).", "Magnetism: antiferromagnetic, with no net moment. Spins are opposed in 2/3 of the Mn–Mn pairs at 3.96 Å and in 1/3 at 5.61 Å. The moments within atomic spheres, whose radii are about 0.4 of each atom's shortest bond and so grow with it, are Mn ±2.19 μB.", "This is the lowest state found from 14 collinear starts. On the structure relaxed from parallel spins, rougher runs with fewer k-points give the states these energies in meV per Mn, by the share of Mn–Mn pairs that are opposed: this order (2/3 at 3.97 Å and 1/3 at 5.61 Å), −29; half at 3.97 Å and all at 5.61 Å, −25; 2/3 at 3.97 Å and none at 5.61 Å, −25; parallel, 0. With each relaxed and with the full k-points, this state lies 29 meV per Mn below parallel spins. The list leaves out the state without moments, which lies at +616.", "Band gap (PBEsol): none, or under 0.05 eV, as the valence and conduction bands touch or nearly do. The density of states at the Fermi level, averaged over about 0.1 eV, is 0.17 per eV per atom."]}, "run_times": {"this_calculation": ["The learned potential PET-OMat, first guess at the structure, which DFT may not use (4 atoms): 9 s on 4 vCPUs (AMD EPYC).", "PBEsol single point, 18 runs: from 3 s (4 atoms, 9×9×9 k-mesh, spin-polarised, light settings) to 13 s (16 atoms, 256 k-points, spin-polarised, light settings) on 4 vCPUs (AMD EPYC), summing to 2.1 min.", "PBEsol single point, 2 runs (spin-polarised): 15 s (8 atoms, 3,456 k-points) and 22 s (16 atoms, 1,728 k-points) on 16 vCPUs.", "PBEsol relaxation, 4 runs (4 atoms, spin-polarised): from 6 s (9×9×9 k-mesh, 5 steps) to 11 s (17×17×17 k-mesh, 4 steps) on 4 vCPUs (AMD EPYC), summing to 34 s.", "PBEsol relaxation, 3 runs (spin-polarised): from 7 s (4 atoms, 6,912 k-points, 4 steps) to 48 s (16 atoms, 1,728 k-points, 5 steps) on 16 vCPUs (AMD EPYC), summing to 70 s.", "PBEsol single point with band energies, 4 runs (16 atoms, 1,728 k-points, spin-polarised): from 23 s (bands at 11 k-points) to 38 s (bands at 197 k-points) on 16 vCPUs (AMD EPYC), summing to 2.1 min.", "Together these used 73 vCPU-minutes."]}}